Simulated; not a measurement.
{"formula": "Bi2AsTe", "space_group": "R-3m", "property": "surface energy and work function", "of": {"face": "(0 0 0 1)", "terminations": ["Te, with Bi at 1.90 Å beneath it as cut", "Bi, with As at 1.49 Å beneath it as cut"]}, "method": {"name": "r²SCAN+rVV10 on a slab", "program": "dft", "known_error": "In our r²SCAN tests, work functions were 0.2 eV too low on average and up to 0.7 (37 faces of 16 crystals), and five elements' mean surface energies within 21% of measurement; compounds' are untested."}, "notes": ["The surface stress is rough: in our test on one face of a metal, it went from 0.8 to 1.9 N/m with the mesh and the thickness.", "The cut breaks 17.1 Bi–Te (3.22 Å) bonds per nm², for the two new faces together.", "The slab's two sides differ, so its energy and stress are their means, and any pair of numbers is in the order of the terminations.", "The slab is bare and stoichiometric. A learned potential (PET-OMat) chose its cut and starting positions, from which r²SCAN+rVV10 relaxed it, with its middle held. A reconstruction may have been missed, and no other thickness was tried.", "The values leave out spin–orbit coupling."], "structure": {"cell": {"a": 4.495, "c": 20.328}, "sites": [["Bi", "6c", 0, 0, 0.2602], ["As", "3a", 0, 0, 0], ["Te", "3b", 0, 0, 0.5]], "relaxed_in": "r²SCAN+rVV10", "starting_structure": "a calculated one from the Alexandria database", "slab": {"atoms": 8, "thickness_A": 13.6, "surface_cell": {"a": 4.5, "b": 4.5, "gamma": 120.0}}}, "values": {"mean_surface_energy_J_per_m2": 0.46, "work_function_eV": [4.72, 4.1], "mean_tensile_surface_stress_averaged_over_directions_N_per_m": 0.9, "outer_atoms_move_out_from_slab_middle_A": [{"Te": 0.02}, {"Bi": -0.24}]}, "ground_state": {"method": "r²SCAN+rVV10", "program": "dft", "energy_above_hull_meV_per_atom": 95, "magnetic_order": "none"}, "notes_on_the_results": {"notes": ["Another cut of this face gives 0.48 J/m².", "The remaining notes are on the crystal's structure and ground state.", "Spin–orbit coupling takes the ground state's density of states at the Fermi level from 0.54 to 0.41 per eV per atom."]}, "run_times": {"this_property": ["The learned potential PET-OMat, first guess at the structure, which DFT may not use (4 atoms): 8 s on 4 vCPUs (AMD EPYC).", "The learned potential PET-OMat, screening and relaxations of candidate slabs, 4 runs (at most 112 atoms): from 26 s (1 face) to 2.2 min (13 faces) on 16 vCPUs, summing to 3.9 min.", "r²SCAN+rVV10 relaxation in a fixed cell, 4 runs (cell with vacuum): from 11 s (8 atoms, 81 k-points, 5 steps) to 54 s (32 atoms, 27 k-points, 9 steps) on 16 vCPUs (AMD EPYC), summing to 2.1 min.", "r²SCAN+rVV10 single point, 4 runs: from 20 s (8 atoms, 910 k-points) to 55 s (32 atoms, 52 k-points, cell with vacuum) on 16 vCPUs (AMD EPYC), summing to 2.1 min.", "r²SCAN+rVV10 single point, 4 runs: from 12 s (8 atoms, 169 k-points, cell with vacuum) to 1.8 min (4 atoms, 1,911 k-points) on 4 vCPUs, summing to 3.4 min.", "Together these used 2.4 vCPU-hours.", "These runs were for 4 cuts of its faces together."]}}